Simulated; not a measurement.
{"formula": "Li7VN4", "space_group": "P4_2/nmc", "property": "electric field gradients and quadrupole couplings", "method": {"name": "r²SCAN", "program": "dft", "known_error": "In our tests on 74 crystals, 83 quadrupole couplings of various elements lay typically 10% from the measured ones, and within 25% four times in five, though small ones can be far off."}, "notes": ["The gradients are for atoms at rest. Vzz is the tensor's principal value of largest size. A coupling is the size of eQVzz/h, for the isotope's tabulated quadrupole moment Q (Stone, IAEA, INDC(NDS)-0833, 2021). A site's number counts its element's sites in the structure's order.", "The remaining notes are on the crystal's structure and ground state.", "A real form can lie above another if it is made at high pressure or temperature. DFT can also misrank two forms, as r²SCAN puts rutile above anatase, and hcp Co above bcc.", "The gap in r²SCAN is typically 20 to 30% too narrow, by our tests."], "caution": "The crystal's structure or ground state is in some doubt; see the notes after the results.", "values": {"sites": {"Li1": {"Vzz_1e21_V_per_m2": -0.116, "asymmetry": 0.0, "isotope": "7Li", "quadrupole_coupling_size_MHz": 0.112, "highest_NQR_line_MHz": 0.056}, "Li2": {"Vzz_1e21_V_per_m2": -0.157, "asymmetry": 0.02, "isotope": "7Li", "quadrupole_coupling_size_MHz": 0.152, "highest_NQR_line_MHz": 0.076}, "Li3": {"Vzz_1e21_V_per_m2": 0.08, "asymmetry": 0.64, "isotope": "7Li", "quadrupole_coupling_size_MHz": 0.077, "highest_NQR_line_MHz": 0.041}, "V": {"Vzz_1e21_V_per_m2": 1.6, "asymmetry": 0.0, "Vzz_axis": "along c", "isotope": "51V", "quadrupole_coupling_size_MHz": 2.02, "highest_NQR_line_MHz": 0.432}, "N": {"Vzz_1e21_V_per_m2": 1.08, "asymmetry": 0.57, "isotope": "14N", "quadrupole_coupling_size_MHz": 0.534, "highest_NQR_line_MHz": 0.477}}}, "structure": {"origin_choice": 2, "cell": {"a": 6.708, "c": 4.841}, "sites": [["Li", "2a", 0.75, 0.25, 0.75], ["Li", "4d", 0.25, 0.25, 0.1696], ["Li", "8f", 0.0136, 0.9864, 0.25], ["V", "2b", 0.75, 0.25, 0.25], ["N", "8g", 0.25, 0.5251, 0.9623]], "relaxed_in": "r²SCAN", "starting_structure": "a measured one from the Crystallography Open Database"}, "ground_state": {"method": "r²SCAN", "program": "dft", "energy_above_hull_meV_per_atom": 8, "magnetic_order": "none"}, "notes_on_the_results": {"notes": ["By Löwdin's projections, V's d orbitals hold 3.62 electrons, and dxy + dx²−y² − (dxz + dyz)/2 − dz² is +0.01, with z along the axis of Vzz. These counts move charge from anions to cations, so they compare only between sites with like neighbours, and to about 0.03 electron. A positive imbalance makes Vzz more positive, but uneven p orbitals, which aren't counted, often outweigh it.", "The remaining notes are on the crystal's structure and ground state.", "The crystal lies 8 meV per atom above another structure of this formula, in space group Pa-3."]}, "run_times": {"this_property": ["r²SCAN single point with electric field gradients (24 atoms, 160 k-points): 8 s on 4 vCPUs (AMD EPYC).", "r²SCAN single point (24 atoms, 160 k-points): 14 s on 4 vCPUs (AMD EPYC).", "Together these used 88 vCPU-seconds."]}}